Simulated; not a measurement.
{"series": "Wet etching by HF, with 6 further water molecules: Ga(OH)₂(H₂O) bound to an element of group V", "what_changes": "the group that leaves", "about": "These values are gathered from the members' own records, and the series may have further members that aren't given here. A pair of members is compared in the methods that have both. The methods disagree on it if two put it in opposite orders, each by more than any stated margin, and it's otherwise too close to tell if one is within that margin. Signs are counted likewise. A percentage is null where the mean size is within the margin. Agreement between methods doesn't show that they're right.", "quantities": [{"quantity": "the free-energy barrier at 25 °C, in kJ/mol, as the largest rise from the separate reactants, their complex or an intermediate", "methods_and_checks": ["Each cluster is a free molecule, whose name gives the bond that breaks after a dash, or as atoms 1 and 2 of its SMILES, and one step's rate isn't a film's etch rate. The functionals' values are def2-TZVPD single points by PySCF 2.15.1, in SMD water unless another continuum is named, on B3LYP-D4's structures, which a learned potential proposed, and with B3LYP-D4's vibrations. Any CCSD(T) is Psi4 1.11's DLPNO, with MP2's correction to the basis limit and ωB97M-V's solvation. The separate reactants are the cluster alone, and the etchant with its waters, each at 1 mol/L but for water, which is pure. Every method's barrier is along the path whose top is the lowest found by ωB97M-V, though it may start from a minimum beside that path, and every method's highest free energy is on that same path, which needn't be the lowest by the other methods. These calculations missed their check against measurements. ωB97M-V's barriers are 13 kJ/mol (17%) off on average for molecules in water, and order 49 of 53 clearly different pairs rightly, but its differences are about as far off as the measured ones are large. Against films' etch rates it's 27 kJ/mol (30%) off for Si, Ge and their compounds, and 44 (54%) too low for metals' oxides. It orders only 24 of 35 clear pairs of films rightly, and wrongly makes nitride faster than silica in dilute HF, and Ge slower than Si in H₂O₂.", "A metal starts with at most four neighbours here, fewer than it has in many solids, and so may react far more easily than its film. Its levels include its uptake of water, which is taken to be fast, so they aren't like for like with a nonmetal's. It can take up only the case's own few waters, which it shares with any second metal, so it may still have too few."], "members": [{"member": "Ga(OH)₂(H₂O)–PH₂", "note": "Binding first.", "ωB97M-V": 71.9, "PBE0-D3(BJ)": 62.0, "r²SCAN-D4": 57.9, "LC-ωPBE-D3(BJ)": 56.6, "ωB97M-V in C-PCM": 77.3}, {"member": "Ga(OH)₂(H₂O)–AsH₂", "note": "Binding first.", "ωB97M-V": 74.5, "PBE0-D3(BJ)": 68.3, "r²SCAN-D4": 65.8, "LC-ωPBE-D3(BJ)": 58.3, "ωB97M-V in C-PCM": 92.9}], "agreement": {"margin": 4.0, "all methods": {"on_each_member's_sign": {"agree": 2, "disagree": 0}, "on_each_pair's_order": {"agree": 0, "disagree": 0, "too_close_to_tell": 1}}, "PBE0-D3(BJ) against ωB97M-V": {"on_each_member's_sign": {"agree": 2, "disagree": 0}, "on_each_pair's_order": {"agree": 0, "disagree": 0, "too_close_to_tell": 1}, "mean_difference": -8.05, "mean_absolute_difference_as_percent_of_the_mean_size": 11.0, "mean_absolute_difference_in_changes_between_members_as_percent_of_their_mean_size": null}, "r²SCAN-D4 against ωB97M-V": {"on_each_member's_sign": {"agree": 2, "disagree": 0}, "on_each_pair's_order": {"agree": 0, "disagree": 0, "too_close_to_tell": 1}, "mean_difference": -11.4, "mean_absolute_difference_as_percent_of_the_mean_size": 15.5, "mean_absolute_difference_in_changes_between_members_as_percent_of_their_mean_size": null}, "LC-ωPBE-D3(BJ) against ωB97M-V": {"on_each_member's_sign": {"agree": 2, "disagree": 0}, "on_each_pair's_order": {"agree": 0, "disagree": 0, "too_close_to_tell": 1}, "mean_difference": -15.8, "mean_absolute_difference_as_percent_of_the_mean_size": 21.5, "mean_absolute_difference_in_changes_between_members_as_percent_of_their_mean_size": null}, "ωB97M-V in C-PCM against ωB97M-V": {"on_each_member's_sign": {"agree": 2, "disagree": 0}, "on_each_pair's_order": {"agree": 0, "disagree": 0, "too_close_to_tell": 1}, "mean_difference": 11.9, "mean_absolute_difference_as_percent_of_the_mean_size": 16.3, "mean_absolute_difference_in_changes_between_members_as_percent_of_their_mean_size": null}}}, {"quantity": "the path's highest free energy above the separate reactants at 25 °C, in kJ/mol", "methods_and_checks": ["Each cluster is a free molecule, whose name gives the bond that breaks after a dash, or as atoms 1 and 2 of its SMILES, and one step's rate isn't a film's etch rate. The functionals' values are def2-TZVPD single points by PySCF 2.15.1, in SMD water unless another continuum is named, on B3LYP-D4's structures, which a learned potential proposed, and with B3LYP-D4's vibrations. Any CCSD(T) is Psi4 1.11's DLPNO, with MP2's correction to the basis limit and ωB97M-V's solvation. The separate reactants are the cluster alone, and the etchant with its waters, each at 1 mol/L but for water, which is pure. Every method's barrier is along the path whose top is the lowest found by ωB97M-V, though it may start from a minimum beside that path, and every method's highest free energy is on that same path, which needn't be the lowest by the other methods. These calculations missed their check against measurements. ωB97M-V's barriers are 13 kJ/mol (17%) off on average for molecules in water, and order 49 of 53 clearly different pairs rightly, but its differences are about as far off as the measured ones are large. Against films' etch rates it's 27 kJ/mol (30%) off for Si, Ge and their compounds, and 44 (54%) too low for metals' oxides. It orders only 24 of 35 clear pairs of films rightly, and wrongly makes nitride faster than silica in dilute HF, and Ge slower than Si in H₂O₂.", "A metal starts with at most four neighbours here, fewer than it has in many solids, and so may react far more easily than its film. Its levels include its uptake of water, which is taken to be fast, so they aren't like for like with a nonmetal's. It can take up only the case's own few waters, which it shares with any second metal, so it may still have too few."], "members": [{"member": "Ga(OH)₂(H₂O)–PH₂", "ωB97M-V": 41.0, "PBE0-D3(BJ)": 27.5, "r²SCAN-D4": 20.2, "LC-ωPBE-D3(BJ)": 31.3, "ωB97M-V in C-PCM": 37.6}, {"member": "Ga(OH)₂(H₂O)–AsH₂", "ωB97M-V": 45.7, "PBE0-D3(BJ)": 34.8, "r²SCAN-D4": 29.3, "LC-ωPBE-D3(BJ)": 34.1, "ωB97M-V in C-PCM": 55.6}], "agreement": {"margin": 4.0, "all methods": {"on_each_member's_sign": {"agree": 2, "disagree": 0}, "on_each_pair's_order": {"agree": 0, "disagree": 0, "too_close_to_tell": 1}}, "PBE0-D3(BJ) against ωB97M-V": {"on_each_member's_sign": {"agree": 2, "disagree": 0}, "on_each_pair's_order": {"agree": 1, "disagree": 0}, "mean_difference": -12.2, "mean_absolute_difference_as_percent_of_the_mean_size": 28.1, "mean_absolute_difference_in_changes_between_members_as_percent_of_their_mean_size": 55.3}, "r²SCAN-D4 against ωB97M-V": {"on_each_member's_sign": {"agree": 2, "disagree": 0}, "on_each_pair's_order": {"agree": 1, "disagree": 0}, "mean_difference": -18.6, "mean_absolute_difference_as_percent_of_the_mean_size": 42.9, "mean_absolute_difference_in_changes_between_members_as_percent_of_their_mean_size": 93.6}, "LC-ωPBE-D3(BJ) against ωB97M-V": {"on_each_member's_sign": {"agree": 2, "disagree": 0}, "on_each_pair's_order": {"agree": 0, "disagree": 0, "too_close_to_tell": 1}, "mean_difference": -10.7, "mean_absolute_difference_as_percent_of_the_mean_size": 24.6, "mean_absolute_difference_in_changes_between_members_as_percent_of_their_mean_size": 40.4}, "ωB97M-V in C-PCM against ωB97M-V": {"on_each_member's_sign": {"agree": 2, "disagree": 0}, "on_each_pair's_order": {"agree": 1, "disagree": 0}, "mean_difference": 3.25, "mean_absolute_difference_as_percent_of_the_mean_size": 15.3, "mean_absolute_difference_in_changes_between_members_as_percent_of_their_mean_size": 283.0}}}, {"quantity": "the free energy of the whole reaction with the neutral reagent, between separate molecules with no explicit water at 25 °C, in kJ/mol", "methods_and_checks": ["Each cluster is a free molecule, whose name gives the bond that breaks after a dash, or as atoms 1 and 2 of its SMILES, and one step's rate isn't a film's etch rate. The functionals' values are def2-TZVPD single points by PySCF 2.15.1, in SMD water unless another continuum is named, on B3LYP-D4's structures, which a learned potential proposed, and with B3LYP-D4's vibrations. Any CCSD(T) is Psi4 1.11's DLPNO, with MP2's correction to the basis limit and ωB97M-V's solvation. The separate reactants are the cluster alone, and the etchant with its waters, each at 1 mol/L but for water, which is pure.", "Against eight measured equilibria, ωB97M-V's net reactions are 28 kJ/mol (109%) too favourable for the four in which HF replaces a borate's OH, and 6 (47%) off on average for the rest.", "Against the NBS tables (Wagman et al., J. Phys. Chem. Ref. Data 11, Suppl. 2, 1982), ωB97M-V in SMD hydrates a lone HF 14 kJ/mol (43%) too weakly, and a water 4 kJ/mol (16%) too strongly, which by itself makes the side with HF too high."], "members": [{"member": "Ga(OH)₂(H₂O)–PH₂", "ωB97M-V": -60.4, "PBE0-D3(BJ)": -49.2, "r²SCAN-D4": -60.1, "LC-ωPBE-D3(BJ)": -59.2, "CCSD(T)": -55.8, "ωB97M-V in C-PCM": -59.9}, {"member": "Ga(OH)₂(H₂O)–AsH₂", "ωB97M-V": -44.9, "PBE0-D3(BJ)": -34.4, "r²SCAN-D4": -46.0, "LC-ωPBE-D3(BJ)": -45.8, "CCSD(T)": -40.4, "ωB97M-V in C-PCM": -43.2}], "agreement": {"margin": 4.0, "all methods": {"on_each_member's_sign": {"agree": 2, "disagree": 0}, "on_each_pair's_order": {"agree": 1, "disagree": 0}}, "PBE0-D3(BJ) against ωB97M-V": {"on_each_member's_sign": {"agree": 2, "disagree": 0}, "on_each_pair's_order": {"agree": 1, "disagree": 0}, "mean_difference": 10.8, "mean_absolute_difference_as_percent_of_the_mean_size": 20.6, "mean_absolute_difference_in_changes_between_members_as_percent_of_their_mean_size": 4.5}, "r²SCAN-D4 against ωB97M-V": {"on_each_member's_sign": {"agree": 2, "disagree": 0}, "on_each_pair's_order": {"agree": 1, "disagree": 0}, "mean_difference": -0.4, "mean_absolute_difference_as_percent_of_the_mean_size": 1.3, "mean_absolute_difference_in_changes_between_members_as_percent_of_their_mean_size": 9.0}, "LC-ωPBE-D3(BJ) against ωB97M-V": {"on_each_member's_sign": {"agree": 2, "disagree": 0}, "on_each_pair's_order": {"agree": 1, "disagree": 0}, "mean_difference": 0.15, "mean_absolute_difference_as_percent_of_the_mean_size": 2.0, "mean_absolute_difference_in_changes_between_members_as_percent_of_their_mean_size": 13.5}, "CCSD(T) against ωB97M-V": {"on_each_member's_sign": {"agree": 2, "disagree": 0}, "on_each_pair's_order": {"agree": 1, "disagree": 0}, "mean_difference": 4.55, "mean_absolute_difference_as_percent_of_the_mean_size": 8.6, "mean_absolute_difference_in_changes_between_members_as_percent_of_their_mean_size": 0.6}, "ωB97M-V in C-PCM against ωB97M-V": {"on_each_member's_sign": {"agree": 2, "disagree": 0}, "on_each_pair's_order": {"agree": 1, "disagree": 0}, "mean_difference": 1.1, "mean_absolute_difference_as_percent_of_the_mean_size": 2.1, "mean_absolute_difference_in_changes_between_members_as_percent_of_their_mean_size": 7.7}}}]}